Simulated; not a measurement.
{"title": "Selective deposition: binding and first reactions of Ru(tmm)(CO)₃ [tricarbonyl(trimethylenemethane)ruthenium] on amorphous Al₂O₃ with 7.2 F per nm²", "notation": "A star marks what is bound to the surface. tmm is trimethylenemethane and CO is carbonyl.", "series": [{"series": "Selective deposition: Ru(tmm)(CO)₃ [tricarbonyl(trimethylenemethane)ruthenium] on each surface", "what_changes": "the surface"}, {"series": "Selective deposition: each precursor on amorphous Al₂O₃ with 7.2 F per nm²", "what_changes": "the precursor"}], "method": {"slab": "The slab was cut from a glass that the learned potential PET-MAD-S 1.6 quenched from the melt, and that r²SCAN+rVV10 relaxed to zero stress. Its lower part is held, and carries three split water molecules. That potential placed the water, and annealed the slab, and r²SCAN+rVV10 then chose among several forms. The top's F atoms took the places of the hydroxyls from four split water molecules. For this record DFT relaxed all but the 52 held atoms of the slab's 103 (Al₃₆H₆O₅₃F₈), in a periodic cell of 10.36 by 10.70 Å at 90° (1.11 nm²) that is 32.5 Å high.", "dft": "Plane-wave PAW DFT, with a cutoff of 570 eV (around which the plane waves fade out), the Γ point alone, Gaussian smearing of 0.01 eV and a dipole correction. Each gas is one molecule in a box, at the same cutoff. Structures were converged on r²SCAN+rVV10's own forces, to 0.03 eV/Å unless a doubt says otherwise, by our optimiser, in which a learned potential only chooses the next point. Each energy is then a single point with a search for lower electronic states, magnetic ones included. The values in HSE06-D3(BJ), optB88-vdW, rev-vdW-DF2 and ωB97M-V are such single points on r²SCAN+rVV10's structures, and not those methods' own minima or saddles.", "search_for_poses": "Poses of the whole molecule were proposed by the learned potential PET-MAD-S 1.6.0 and another learned potential, from 240 starts and by brief heating. DFT relaxed 6 of the lowest. The bound state is the lowest that stayed whole, of those and of the reactions' own starts, and a lower one may exist.", "search_for_reactions": "The sorts of reaction were chosen by rule, from the molecule's groups and the face's sites. Each was searched with the potential PET-MAD (PET-MAD-S 1.6, learned from r²SCAN without spin), with D3(BJ) added, from many docked starts at a few sites of each kind and from the lowest poses, by climbing from half-made bonds and by driving them. A second search with a learned potential proposed further paths. DFT followed the likeliest paths of the likeliest sorts, going by their tops and by how firmly their products are held. A product is its own path's, and a lower one may lie at another site. A saddle has a negative curvature in DFT, and was followed down on both sides. No barrier was searched for between the gas, the bound state and a path's own start. A lower path, or another reaction altogether, may exist.", "warnings": "The optimiser's points go through the program's interface for dynamics, which can warn of a trajectory's energy whenever the search jumps to an unrelated structure. A real change of electronic state at a given structure shows against its single point, and is then listed as a doubt.", "states": "All of these are r²SCAN+rVV10's, unless a key names another method. An atom's number is its place in the cell, and a bonded neighbour is any atom within about 1.3 times the sum of the covalent radii, which at a saddle can be a mere contact. Energies count from the surface before the step, with any arriving gas far away. An imaginary wavenumber is from DFT's curvature along a direction that the optimiser's model gave, so its size is a lower limit. A slab's gap and edges are those of the whole thin slab at its k-points, surface states and underside included, so they aren't the material's own. Where a molecule has no bound empty level, its LUMO is a state of its box. The dipole is the whole cell's, and is positive where its positive end is on top. Lists of vibrations hold the other atoms still, and so can give a smaller imaginary one. Positions are those of the molecule and the atoms that hold it, with the vacuum along +z."}, "known_errors": ["This method's transition states missed our check against measurements: r²SCAN+rVV10 put 18 of 19, mostly of small molecules on silicon and metals, lower against the gas than experiments do, and was off by 0.38 eV on average (76% of their mean size, or 3.7 decades in a rate at 250 °C), and rev-vdW-DF2 by 0.30 eV (59%). A second check judged r²SCAN+rVV10's mean errors by pass marks that we fixed beforehand. Its measurements are mostly of small molecules, and its desorptions mostly of weakly bound ones, near 200 K. The 55 free-energy barriers to desorption from metals were 22% off, mostly too high, which passes, but is no better than guessing one value for all (rev-vdW-DF2 was 30% off, mostly too low, and misses). Without Au and Ag r²SCAN+rVV10's error is 32%, which would miss. The 31 on bare oxides and graphite were 18% off, which passes (rev-vdW-DF2 was 29% off, and misses). The 20 prefactors of desorption were 1.5 decades off, mostly too high, which only just passes, but is no better than guessing one value for all. The 16 free-energy barriers to a first reaction on metals were 26% off, mostly too low, which misses (rev-vdW-DF2 was 26% off, mostly too low, and misses). The 14 free-energy barriers to a layer's decomposition on metals were 51% off, mostly too high, which misses, and is no better than guessing one value for all (rev-vdW-DF2 was 50% off, and misses). The worst was four times too high, in a perfect layer that left its fragments no free site, and 3 more layers gave no value. The 10 chances that a precursor reacts at a collision were 4.2 decades off, too high in 8, which misses, and is no better than guessing one value for all (rev-vdW-DF2 was 4.0 decades off, too high in 8, and misses). About half of those references are our estimates from the dose that saturates a face, whereas the calculation is for its best site. The 12 chances that H₂ or CH₄ reacts at a collision with a metal were 1.6 decades off, too high in 12, which passes (rev-vdW-DF2 was 1.0 decades off, too high in 10, and passes). The 43 full layers' densities were 27% off, which misses. On metals the outcome was right for 42 of 43 molecules that react on heating, and 18 of 27 that leave whole, which misses. Another 5 of its slowest cases hadn't ended. No rate was checked for a precursor of Mo, Ru or Hf, on a native oxide, or for any precursor on a layer.", "In r²SCAN+rVV10, 39 bound states moved by 0.02 eV on average (1% of the binding), and by 0.2 eV at most. The tops of 34 fastest reactions moved by 0.11 eV (11% of the barrier): four were lower by 0.1 to 0.5 eV, and three were higher, the worst by 0.8 and 1.2 eV. Once a slower reaction's top fell by 0.5 eV, which made it the fastest. Both searches share their potentials and their rules for sites, so they can miss the same path.", "Outside the rates, energies are electronic ones, extrapolated to no smearing, with no zero-point, thermal or entropy terms and no spin–orbit coupling. They hold for this slab and coverage, and the slab's size wasn't varied for this case.", "The face is one ideal slab, without steps, defects or impurities other than any that its description names, and it carries one such molecule in each cell.", "These are calculated steps on ideal slabs, and no forecast of whether or where a film grows, even where the methods agree. A rule that we built on such steps called 22 of 50 published cases of selective deposition rightly (44%), where always saying “no selectivity” gets 25.", "The fluorinated Al₂O₃ slab isn't in its lowest form. The values here count from the slab as it was prepared, unless they say otherwise."], "doubts": ["This is one patch of 1.1 nm² of one glass, whose sites differ from each other and from other patches'."], "binding": {"value": {"quantity": "adsorption energy, which is negative where it binds. With its sign turned it's the barrier to desorption, if none lies in the way of adsorption", "eV": {"r²SCAN+rVV10": -1.11, "HSE06-D3(BJ)": -1.12, "optB88-vdW": -1.22, "rev-vdW-DF2": -0.97, "ωB97M-V": -1.06}, "agreement": "The slab's 5 methods with dispersion agree on the sign, and span 0.25 eV, or 23% of r²SCAN+rVV10's value."}, "relaxed_poses_above_the_lowest_in_r²SCAN+rVV10_eV": "0.00, 0.00, 0.00, 0.03, 0.33, 0.35. These are the relaxations' own energies, before any search for a lower magnetic state.", "held_by": "1 bond between its O and the face's Al", "shortest_distances_Å": {"its O to the face's Al": 2.02}, "states": {"the surface alone": {"bonded_neighbours_Å": {"Al89": "F71 1.79, O81 1.80, O78 1.88, O90 1.88, O56 1.88"}, "bader_charges_e": {"Al89": 2.6}, "gap_eV": {"r²SCAN+rVV10": 4.51, "HSE06-D3(BJ)": 5.56}, "band_edges_from_the_vacuum_eV": {"r²SCAN+rVV10": {"highest_filled": -8.38, "lowest_empty": -3.87}, "HSE06-D3(BJ)": {"highest_filled": -9.28, "lowest_empty": -3.71}}, "dipole_e_Å": -1.35}, "the free molecule": {"bonded_neighbours_Å": {"Ru104": "C117 1.91, C115 1.91, C119 1.91, C106 2.08, C105 2.24, C108 2.24, C107 2.24", "C117": "O118 1.14, Ru104 1.91", "O118": "C117 1.14"}, "bader_charges_e": {"Ru104": 0.9, "C117": 1.01, "O118": -1.19}, "homo_lumo_gap_eV": {"r²SCAN+rVV10": 5.03, "HSE06-D3(BJ)": 5.85}}, "the bound molecule": {"bonded_neighbours_Å": {"Al89": "F71 1.80, O81 1.83, O90 1.87, O78 1.91, O118 2.02, O56 2.04", "Ru104": "C117 1.86, C115 1.93, C119 1.93, C106 2.09, C105 2.24, C108 2.25, C107 2.26", "C117": "O118 1.17, Ru104 1.86", "O118": "C117 1.17, Al89 2.02"}, "bader_charges_e": {"Al89": 2.62, "Ru104": 0.91, "C117": 0.91, "O118": -1.31, "sum over the atoms from the gas": 0.02}, "gap_eV": {"r²SCAN+rVV10": 4.0, "HSE06-D3(BJ)": 4.53}, "dipole_e_Å": -0.81}}, "vibrations": {"method": "r²SCAN+rVV10, harmonic, with imaginary wavenumbers written as negative", "moving_atoms": "C7H6O3Ru", "zero_point_energy_less_the_reactants_eV": 0.04, "wavenumbers_per_cm": [3228, 3226, 3224, 3128, 3125, 3122, 2110, 2061, 1891, 1512, 1499, 1495, 1376, 1375, 1059, 1054, 1010, 979, 943, 935, 927, 849, 839, 798, 790, 579, 576, 561, 520, 484, 469, 465, 458, 443, 437, 428, 395, 355, 347, 237, 145, 118, 104, 95, 81, 63, 60, 50, 34, 21, 16]}, "positions_Å": "O56 8.61 5.90 13.53; F71 9.00 6.73 15.87; O78 6.49 7.06 14.82; O81 6.17 4.65 14.98; Al89 7.67 5.64 15.33; O90 8.73 4.10 15.40; Ru104 4.75 4.65 18.86; C105 4.33 2.85 17.60; C106 4.40 2.60 19.00; C107 3.32 3.16 19.76; C108 5.70 2.75 19.58; H109 5.18 2.55 16.98; H110 3.36 2.89 17.12; H111 3.36 3.12 20.84; H112 2.33 3.18 19.31; H113 5.79 2.70 20.66; H114 6.56 2.45 19.01; C115 3.34 5.73 18.11; O116 2.47 6.33 17.66; C117 6.21 5.29 17.90; O118 7.14 5.64 17.28; C119 5.01 5.67 20.48; O120 5.17 6.24 21.45"}, "reactions": [{"sort": "loss of its CO to the gas", "equation": "Ru(tmm)(CO)₃ → Ru(tmm)(CO)₂* + CO", "reacting_bonds": {"where_the_path's_search_began": "at a F atom bonded to one Al", "bonds_to_form": ["Ru104–F101"], "bonds_to_break": ["Ru104–C115"]}, "outcome": "One saddle was found on the path.", "values": [{"quantity": "barrier, from the bound molecule to the highest saddle", "eV": {"r²SCAN+rVV10": 1.6, "HSE06-D3(BJ)": 1.74, "optB88-vdW": 1.59, "rev-vdW-DF2": 1.66, "ωB97M-V": 1.55}, "agreement": "The slab's 5 methods with dispersion span 0.19 eV, or 12% of r²SCAN+rVV10's value."}, {"quantity": "energy of the highest saddle, from the reactants apart", "eV": {"r²SCAN+rVV10": 0.49, "HSE06-D3(BJ)": 0.62, "optB88-vdW": 0.38, "rev-vdW-DF2": 0.69, "ωB97M-V": 0.5}, "agreement": "The slab's 5 methods with dispersion agree on the sign, and span 0.31 eV, or 63% of r²SCAN+rVV10's value."}, {"quantity": "reaction energy with all the products on the surface, from the reactants apart", "eV": {"r²SCAN+rVV10": 0.23, "HSE06-D3(BJ)": 0.35, "optB88-vdW": 0.17, "rev-vdW-DF2": 0.49, "ωB97M-V": 0.17}, "agreement": "The slab's 5 methods with dispersion agree on the sign, and span 0.32 eV, or 139% of r²SCAN+rVV10's value."}, {"quantity": "reaction energy with the by-product in the gas, from the reactants apart", "eV": {"r²SCAN+rVV10": 0.47, "HSE06-D3(BJ)": 0.51, "optB88-vdW": 0.4, "rev-vdW-DF2": 0.64, "ωB97M-V": 0.34}, "agreement": "The slab's 5 methods with dispersion agree on the sign, and span 0.30 eV, or 64% of r²SCAN+rVV10's value."}, {"quantity": "desorption energy of the by-product, which includes the surface's relaxation afterwards, with no barrier searched for", "eV": {"r²SCAN+rVV10": 0.23, "HSE06-D3(BJ)": 0.17, "optB88-vdW": 0.22, "rev-vdW-DF2": 0.15, "ωB97M-V": 0.17}, "agreement": "The slab's 5 methods with dispersion agree on the sign, and span 0.08 eV, or 35% of r²SCAN+rVV10's value."}], "states": [{"state": "the path's start", "is": "a minimum", "energy_eV": -0.96, "lengths_Å": {"Ru104–F101": 3.79, "Ru104–C115": 1.94}, "bonded_neighbours_Å": {"F101": "Al84 1.68", "Ru104": "C119 1.85, C117 1.93, C115 1.94, C106 2.08, C108 2.24, C107 2.24, C105 2.25", "C115": "O116 1.14, Ru104 1.94"}, "bader_charges_e": {"F101": -0.89, "Ru104": 0.92, "C115": 1.06, "sum over the atoms from the gas": 0.01}, "gap_eV": {"r²SCAN+rVV10": 4.09, "HSE06-D3(BJ)": 4.62}, "dipole_e_Å": -0.58, "other_bonds_since_the_reactants": "Al89–O120 formed"}, {"state": "the saddle", "is": "a saddle", "energy_eV": 0.49, "lengths_Å": {"Ru104–F101": 2.67, "Ru104–C115": 2.69}, "angles_deg": {"C115–Ru104–F101": 65}, "imaginary_wavenumber_per_cm": 123, "bonded_neighbours_Å": {"F101": "Al84 1.69", "Ru104": "C119 1.82, C117 1.90, C106 2.08, C108 2.14, C107 2.28, C105 2.28", "C115": "O116 1.13"}, "bader_charges_e": {"F101": -0.88, "Ru104": 0.93, "C115": 1.12}, "gap_eV": {"r²SCAN+rVV10": 2.86, "HSE06-D3(BJ)": 3.65}, "dipole_e_Å": -0.67, "other_bonds_since_the_reactants": "Al89–O120 formed"}, {"state": "the path's end", "is": "a minimum", "energy_eV": 0.23, "lengths_Å": {"Ru104–F101": 2.27, "Ru104–C115": 3.4}, "bonded_neighbours_Å": {"F101": "Al84 1.73, Ru104 2.27", "Ru104": "C119 1.81, C117 1.90, C106 2.08, C108 2.15, C107 2.25, C105 2.28, F101 2.27", "C115": "O116 1.13, Al84 2.53"}, "bader_charges_e": {"F101": -0.86, "Ru104": 0.97, "C115": 1.17}, "gap_eV": {"r²SCAN+rVV10": 3.08, "HSE06-D3(BJ)": 3.72}, "dipole_e_Å": -0.8, "other_bonds_since_the_reactants": "Al84–C115 and Al89–O120 formed"}, {"state": "the surface after the step", "is": "a minimum", "lengths_Å": {"Ru104–F101": 2.26}, "bonded_neighbours_Å": {"F101": "Al84 1.71, Ru104 2.26", "Ru104": "C119 1.81, C117 1.91, C106 2.08, C108 2.15, C107 2.24, C105 2.27, F101 2.26"}, "bader_charges_e": {"F101": -0.86, "Ru104": 0.97}, "gap_eV": {"r²SCAN+rVV10": 3.04, "HSE06-D3(BJ)": 3.71}, "band_edges_from_the_vacuum_eV": {"r²SCAN+rVV10": {"highest_filled": -6.13, "lowest_empty": -3.09}, "HSE06-D3(BJ)": {"highest_filled": -6.68, "lowest_empty": -2.96}}, "dipole_e_Å": -0.87, "other_bonds_since_the_reactants": "Al89–O120 formed"}, {"state": "the leaving gas", "is": "a molecule of CO", "bonded_neighbours_Å": {"C115": "O116 1.13"}, "bader_charges_e": {"C115": 1.21}, "homo_lumo_gap_eV": {"r²SCAN+rVV10": 7.82, "HSE06-D3(BJ)": 9.19}}], "vibrations_at_its_top": {"method": "r²SCAN+rVV10, harmonic, with imaginary wavenumbers written as negative", "moving_atoms": "C7H6FO3Ru", "zero_point_energy_less_the_reactants_eV": -0.01, "wavenumbers_per_cm": [3239, 3222, 3213, 3139, 3121, 3119, 2135, 2050, 1822, 1510, 1505, 1487, 1387, 1356, 1054, 1042, 1021, 966, 963, 908, 873, 851, 807, 776, 752, 615, 589, 568, 565, 529, 489, 473, 464, 437, 413, 342, 298, 277, 267, 245, 211, 194, 190, 119, 114, 101, 93, 86, 63, 56, 46, 40, 25, -132]}, "positions_Å": {"the saddle": "Al84 7.81 11.08 15.68; Al89 7.67 5.65 15.34; F101 8.29 9.81 16.70; Ru104 6.75 8.64 18.54; C105 7.05 10.23 20.15; C106 7.80 9.03 20.30; C107 8.86 8.79 19.39; C108 6.95 7.88 20.53; H109 6.18 10.40 20.77; H110 7.55 11.11 19.75; H111 9.36 7.83 19.42; H112 9.39 9.61 18.95; H113 7.42 6.90 20.57; H114 6.06 8.00 21.13; C115 5.78 10.96 17.56; O116 4.92 11.60 17.93; C117 4.85 8.51 18.51; O118 3.73 8.29 18.62; C119 6.98 7.05 17.68; O120 7.13 5.95 17.26", "the surface after the step": "Al84 7.82 11.12 15.65; Al89 7.66 5.65 15.39; F101 8.21 9.88 16.77; Ru104 7.35 8.67 18.47; C105 7.98 10.32 19.91; C106 8.43 9.01 20.21; C107 9.41 8.44 19.34; C108 7.36 8.10 20.54; H109 7.15 10.74 20.47; H110 8.64 11.02 19.41; H111 9.71 7.41 19.50; H112 10.12 9.08 18.84; H113 7.60 7.06 20.71; H114 6.52 8.47 21.11; C117 5.51 9.15 18.36; O118 4.39 9.38 18.43; C119 7.20 7.03 17.72; O120 7.14 5.92 17.27"}}], "rates": {"about": "Rates are by transition-state theory, from each named method's energies on r²SCAN+rVV10's structures, with a value for each temperature. The spread is the range of the methods' logarithms. rev-vdW-DF2 and optB88-vdW are close kin, so their agreement shows little. Gases are ideal, with their translation, rigid rotation, symmetry number and spin. Calculated vibrations are r²SCAN+rVV10's harmonic ones, of the whole molecule and of the surface's light atoms that it engages. A small imaginary one counts as real, and any under 50 cm⁻¹ is raised to that. Every site is taken to cover 0.2 nm², to match the calculated one, to ignore its neighbours and to trap each molecule that strikes it while it's empty. Desorption follows from that by detailed balance. “At once” marks a constant over kT/h, about 10¹³ s⁻¹, where this theory fails and no spread is given. A reaction's rate is how fast an unreacted site is converted for good, if that were its only reaction. A product can fall back until its by-product leaves, or until a further step uses it up, which is assumed to take a second. Only the time that a site spends unreacted is counted, so a rate can exceed that step's. The rate includes the wait for a molecule, so it can't exceed the collisions, and methods that all reach that limit may still differ on the barrier. Tunnelling, other conformers and a weakly bound molecule's free gliding are left out, so the spread isn't the whole error. These are single steps on an ideal face, and not rates of growth.", "celsius": [150, 250, 350, 450], "gas_pressure_Pa": 10, "log10_collisions_with_a_site_per_second": [4.2, 4.2, 4.1, 4.1], "the_whole_molecule": {"vibrations": "calculated", "entropy_of_adsorption_J_per_mol_K_at_250_C_and_1_bar": -188, "desorption": {"log10_prefactor_per_second_at_250_C": 17.8, "arrhenius_activation_energy_eV_at_250_C": {"r²SCAN+rVV10": 0.99, "rev-vdW-DF2": 0.85, "optB88-vdW": 1.1, "HSE06-D3(BJ)": 1.01, "ωB97M-V": 0.94}, "log10_rate_constant_per_second": {"r²SCAN+rVV10": [5.9, 8.2, 9.7, 10.8], "rev-vdW-DF2": [7.6, 9.6, 10.9, 11.8], "optB88-vdW": [4.6, 7.2, 8.9, 10.1], "HSE06-D3(BJ)": [5.8, 8.1, 9.6, 10.7], "ωB97M-V": [6.6, 8.7, 10.2, 11.2], "spread": [3.0, 2.4, 2.0, 1.7]}}, "log10_share_of_sites_taken_if_it_did_not_react": {"r²SCAN+rVV10": [-1.7, -4.0, -5.6, -6.7], "rev-vdW-DF2": [-3.4, -5.4, -6.7, -7.7], "optB88-vdW": [-0.6, -3.0, -4.7, -6.0], "HSE06-D3(BJ)": [-1.6, -3.9, -5.5, -6.6], "ωB97M-V": [-2.3, -4.6, -6.0, -7.1], "spread": [2.8, 2.4, 2.0, 1.7]}}, "reactions": [{"equation": "Ru(tmm)(CO)₃ → Ru(tmm)(CO)₂* + CO", "vibrations": "calculated", "over_its_transition_state_from_the_bound_molecule": {"log10_prefactor_per_second_at_250_C": 13.0, "arrhenius_activation_energy_eV_at_250_C": {"r²SCAN+rVV10": 1.58, "rev-vdW-DF2": 1.64, "optB88-vdW": 1.57, "HSE06-D3(BJ)": 1.72, "ωB97M-V": 1.53}, "log10_rate_constant_per_second": {"r²SCAN+rVV10": [-5.8, -2.2, 0.2, 2.0], "rev-vdW-DF2": [-6.5, -2.8, -0.3, 1.6], "optB88-vdW": [-5.7, -2.2, 0.3, 2.0], "HSE06-D3(BJ)": [-7.4, -3.5, -0.9, 1.0], "ωB97M-V": [-5.3, -1.8, 0.6, 2.3], "spread": [2.1, 1.7, 1.5, 1.3]}}, "log10_reverse_rate_constant_per_second": {"r²SCAN+rVV10": [9.7, 10.2, 10.6, 10.9], "rev-vdW-DF2": [10.4, 10.8, 11.1, 11.3], "optB88-vdW": [10.3, 10.8, 11.1, 11.3], "HSE06-D3(BJ)": [9.5, 10.1, 10.5, 10.8], "ωB97M-V": [8.8, 9.6, 10.1, 10.4], "spread": [1.6, 1.2, 1.0, 0.9]}, "desorption_of_its_by_product": "at once", "log10_chance_that_a_colliding_molecule_reacts_before_it_leaves": {"r²SCAN+rVV10": [-11.7, -10.4, -9.5, -8.8], "rev-vdW-DF2": [-14.1, -12.4, -11.1, -10.2], "optB88-vdW": [-10.4, -9.3, -8.6, -8.0], "HSE06-D3(BJ)": [-13.2, -11.6, -10.5, -9.7], "ωB97M-V": [-11.8, -10.5, -9.6, -8.9], "spread": [3.7, 3.1, 2.5, 2.2]}, "log10_rate_per_site_per_second": {"r²SCAN+rVV10": [-7.5, -6.3, -5.4, -4.7], "rev-vdW-DF2": [-9.9, -8.2, -7.0, -6.1], "optB88-vdW": [-6.3, -5.2, -4.4, -3.9], "HSE06-D3(BJ)": [-9.0, -7.5, -6.4, -5.6], "ωB97M-V": [-7.6, -6.3, -5.4, -4.8], "spread": [3.6, 3.0, 2.6, 2.2]}}]}, "run_times": ["placing of the adsorbate's starts, by geometry alone: 4 s on 4 vCPUs (Intel Xeon).", "relaxations with a learned potential, and not DFT, 2 runs (120 atoms): 2 to 59 s each on one shared H100.", "anneals by molecular dynamics, and relaxations with a learned potential, and not DFT, 2 runs (118 to 120 atoms): 27 to 49 s each on one shared H100.", "search for poses with the learned potential PET-MAD-S 1.6.0 and D3 (120 atoms): 2,083 s on 16 vCPUs (AMD EPYC).", "r²SCAN+rVV10 relaxation, with the learned potential PET-MAD choosing the steps, 10 runs (103 to 120 atoms): 33 to 540 s each on 16 vCPUs (AMD EPYC, Intel Xeon).", "r²SCAN+rVV10 single point, with a search for lower electronic states, 8 runs (103 to 120 atoms): 59 to 661 s each on 16 vCPUs (AMD EPYC, Intel Xeon).", "r²SCAN+rVV10 relaxation of a molecule in the DFT code, with the learned potential PET-MAD choosing the steps, 2 runs (2 to 17 atoms): 30 to 77 s each on 8 vCPUs (AMD EPYC, Intel Xeon).", "r²SCAN+rVV10 single point of a molecule in the DFT code, with a search for lower electronic states, 2 runs (2 to 17 atoms): 37 to 88 s each on 8 vCPUs (AMD EPYC, Intel Xeon).", "search for the step's paths with the learned potential PET-MAD and D3(BJ) (120 atoms): 9,068 s on 16 vCPUs (AMD EPYC).", "first guesses at the step's saddles with the learned potential PET-MAD and D3(BJ) (120 atoms): 381 s on 16 vCPUs (Intel Xeon).", "searches for saddles and their ends with a learned potential, and not DFT, 3 runs (120 atoms): 33 to 365 s each on one shared H100.", "turning groups about their bonds, with no energies: 3 s on 4 vCPUs (Intel Xeon).", "checks of the proposed structures with the learned potential PET-MAD and D3(BJ) (120 atoms): 221 s on 8 vCPUs (Intel Xeon).", "r²SCAN+rVV10 search for saddles and their ends in the DFT code, with the learned potential PET-MAD choosing the steps (120 atoms): 1,688 s on 32 vCPUs (AMD EPYC).", "rev-vdW-DF2 single point of a molecule in the DFT code, with a search for lower electronic states, 2 runs (2 to 17 atoms): 31 to 53 s each on 8 vCPUs (Intel Xeon).", "optB88-vdW single point of a molecule in the DFT code, with a search for lower electronic states, 2 runs (2 to 17 atoms): 31 to 62 s each on 8 vCPUs (Intel Xeon).", "HSE06-D3(BJ) single point of a molecule in the DFT code, with a search for lower electronic states (17 atoms): 12 s on one H100.", "ωB97M-V single point of a molecule in the DFT code, with a search for lower electronic states (17 atoms): 21 s on one H100.", "HSE06-D3(BJ) single point of a molecule in the DFT code, with a search for lower electronic states (2 atoms): 33 s on 8 vCPUs (Intel Xeon).", "ωB97M-V single point of a molecule in the DFT code, with a search for lower electronic states (2 atoms): 71 s on 8 vCPUs (Intel Xeon).", "rev-vdW-DF2 single point, with a search for lower electronic states, 2 runs (103 to 120 atoms): 32 to 114 s each on 16 vCPUs (AMD EPYC, Intel Xeon).", "optB88-vdW single point, with a search for lower electronic states, 2 runs (103 to 120 atoms): 40 to 154 s each on 16 vCPUs (AMD EPYC, Intel Xeon).", "HSE06-D3(BJ) single point, with a search for lower electronic states (103 atoms): 17 s on one H200.", "ωB97M-V single point, with a search for lower electronic states (103 atoms): 27 s on one H200.", "rev-vdW-DF2 single points on 4 structures in the DFT code, with a search for lower electronic states (120 atoms): 202 s on 16 vCPUs (AMD EPYC).", "optB88-vdW single points on 4 structures in the DFT code, with a search for lower electronic states (120 atoms): 480 s on 16 vCPUs (Intel Xeon).", "HSE06-D3(BJ) single points on 4 structures in the DFT code, with a search for lower electronic states (120 atoms): 751 s on 16 vCPUs (AMD EPYC).", "ωB97M-V single points on 4 structures in the DFT code, with a search for lower electronic states (120 atoms): 4,885 s on 16 vCPUs (Intel Xeon).", "r²SCAN+rVV10 force constants by finite differences in the DFT code, 9 runs (103 to 120 atoms): 53 to 1,529 s each on 16 vCPUs (AMD EPYC, Intel Xeon).", "r²SCAN+rVV10 force constants by finite differences in the DFT code, 2 runs (2 to 17 atoms): 82 to 1,204 s each on 8 vCPUs (Intel Xeon).", "HSE06-D3(BJ) single point, with a search for lower electronic states (120 atoms): 186 s on 16 vCPUs (AMD EPYC).", "ωB97M-V single point, with a search for lower electronic states (120 atoms): 599 s on 16 vCPUs (AMD EPYC)."]}